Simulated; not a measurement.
{"formula": "Zr3Al", "space_group": "Pm-3m", "property": "Bader charges", "method": {"name": "r²SCAN, with Bader's analysis of the density", "program": "our DFT code", "known_error": "In our tests on over 100 crystals, our DFT code's and VASP's mean charges of an element differed by 0.01 e in the median, and by about 0.3 e at most, in perchlorates, where our DFT code's match a calculation with all the electrons."}, "notes": ["A Bader charge is not an oxidation state: in a salt it's usually smaller, and in an alloy it also counts how the atoms share the space.", "Our own script averages the atoms' charges, and gives any maximum of the density on a bond between two like atoms of a non-metal or metalloid to those atoms.", "Electrons between the atoms, as in an electride, count as an atom's unless the density has a maximum there."], "caution": "The crystal's structure or ground state is in some doubt; see the notes after the results.", "structure": {"cell": {"a": 4.377}, "sites": [["Zr", "3c", 0, 0.5, 0.5], ["Al", "1a", 0, 0, 0]], "relaxed_in": "r²SCAN", "starting_structure": "a calculated one from the Materials Project"}, "values": {"mean_charges_e": {"Zr": 0.42, "Al": -1.26}, "mean_basin_volumes_Å3": {"Zr": 19.8, "Al": 24.4}}, "ground_state": {"method": "r²SCAN", "program": "our DFT code", "energy_above_hull_meV_per_atom": 0, "magnetic_order": "none"}, "notes_on_the_results": {"notes": ["The remaining notes are on the crystal's structure and ground state.", "Learned potentials relaxed some other structures of this formula and put them higher, and DFT didn't calculate them, so one may still be lower."]}, "run_times": {"this_property": ["Our DFT code, r²SCAN single point with Bader charges (4 atoms, 2,916 k-points): 7 s on 4 vCPUs (Intel Xeon)."]}}